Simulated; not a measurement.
{"formula": "CoRhSi", "space_group": "Cmcm", "property": "relaxed structure and formation energy", "method": {"name": "r²SCAN", "program": "dft", "known_error": "On magnetic metals in our tests, it missed measured formation enthalpies by 0.08 eV per atom and volumes by 2% on average. Its competing phases and elements may have used any of our builds. Put on one zero, their energies agreed within 0.13 meV per atom in nine of ten, but about one magnetic run in fifty ended in another state."}, "notes": ["A learned potential took the relaxation's first steps, and DFT finished it. No distortion of lower symmetry was looked for, except any that an order of spins or orbitals brings, so the crystal may be unstable against one.", "The hull is built from a list of measured and predicted phases of these elements, in the same method. Most of those were relaxed by a learned potential and then loosely by DFT, which in a few left the potential's cell as it was.", "In our tests the cohesive energies of 22 transition metals missed by 0.4 eV per atom on average, and a compound carries its elements' errors in proportion.", "The states at the Fermi level are averaged over about 0.1 eV.", "The formation energy is relative to ferromagnetic fcc Co (lower in r²SCAN than its usual form), fcc Rh and diamond Si.", "r²SCAN puts the magnetic metals Cr, Fe and Co too low in energy beside many of their compounds, so one that has been made can seem unstable, most of all where that element is among its competing phases. In our tests, the formation energies of CoSb, Co₂P, Zr₂Co, HfCo₂, FeGe, FeSi and Cr₃Si lay about 0.1 to 0.2 eV per atom above measured ones, but those of Pt's alloys with Cr or Fe (CrPt₃, FePt, FePt₃ and Fe₃Pt) lay about as far below.", "r²SCAN can give a metal moments that are too large, or that the real one lacks, and can choose the wrong order."], "caution": "Some of these results are doubtful; see the notes after them.", "structure": {"cell": {"a": 3.736, "b": 8.215, "c": 4.745}, "sites": [["Co", "4a", 0, 0, 0], ["Rh", "4c", 0, 0.297, 0.25], ["Si", "4c", 0, 0.6064, 0.25]], "relaxed_in": "r²SCAN", "before_relaxation": {"source": "a calculated one from the Alexandria database", "space_group": "Pnma", "cell": {"a": 5.068, "b": 3.882, "c": 7.403}, "sites": [["Co", "4c", 0.0277, 0.25, 0.2134], ["Rh", "4c", 0.1777, 0.25, 0.5676], ["Si", "4c", 0.1923, 0.25, 0.8953]]}}, "values": {"formation_energy_eV_per_atom": -0.548, "energy_above_hull_meV_per_atom": 35, "cohesive_energy_eV_per_atom": 5.49, "band_gap_eV": 0.0, "states_at_fermi_level_per_eV_per_atom": 0.55, "unenhanced_sommerfeld_coefficient_mJ_per_K2_per_mol_of_atoms": 1.29, "density_g_per_cm3": 8.66, "volume_Å3_per_atom": 12.13, "magnetic_order": "antiferromagnetic", "kind_of_order_is_decided_in_this_method": true, "net_moment_μB_per_formula_unit": 0.0, "dimensions_of_bonding": 3, "is_polar": false, "nearest_neighbours_Å": {"Co–Co": 2.37, "Co–Si": 2.38, "Rh–Si": 2.44}, "neighbours": {"Co": "2 Co at 2.37 Å, 4 Si at 2.38 Å and 6 Rh (2 at 2.71 and 4 at 2.77 Å)", "Rh": "5 Si (2 at 2.44, 2 at 2.50 and 1 at 2.54 Å), 6 Co (2 at 2.71 and 4 at 2.77 Å) and 4 Rh at 3.12 Å", "Si": "4 Co at 2.38 Å and 5 Rh (2 at 2.44, 2 at 2.50 and 1 at 2.54 Å)"}, "shortest_distances_of_other_pairs_Å": {"Si–Si": 2.95}, "lowest_mixture_of_other_formulas": [{"formula": "Rh3Si2", "space_group": "P-3m1", "share_of_atoms": 0.556, "formation_energy_eV_per_atom": -0.858, "structure_is_from": "the Materials Project"}, {"formula": "Co3Si", "space_group": "Fm-3m", "share_of_atoms": 0.444, "formation_energy_eV_per_atom": -0.24, "structure_is_by_analogy": true}], "energy_above_that_mixture_meV_per_atom": 35}, "notes_on_the_results": {"notes": ["The crystal's relaxation moved far from the starting structure.", "The crystal's relaxation began in space group Pnma with 12 atoms in the primitive cell, and ended within 0.03 Å of the higher symmetry of space group Cmcm.", "Another structure of this formula, one built by analogy in space group Pnma, lies 28 meV per atom above the crystal."]}, "run_times": {"relaxation_and_ground_state": ["The learned potential PET-OMat, first guess at the structure, which DFT may not use (12 atoms): 10 s on 4 vCPUs (AMD EPYC).", "r²SCAN single point, 16 runs (12 atoms): from 16 s (72 k-points, spin-polarised) to 68 s (240 k-points, spin-polarised, light settings) on 4 vCPUs (Intel Xeon), summing to 9.4 min.", "r²SCAN single point, 24 runs (spin-polarised): from 9 s (12 atoms, 240 k-points, light settings) to 2.4 min (24 atoms, 120 k-points, light settings) on 16 vCPUs (Intel Xeon), summing to 15 min.", "r²SCAN relaxation, 10 runs (spin-polarised): from 26 s (12 atoms, 240 k-points, 5 steps) to 98 s (24 atoms, 144 k-points, 11 steps) on 16 vCPUs (Intel Xeon), summing to 11 min.", "r²SCAN single point (12 atoms, 210 k-points, spin-polarised, light settings): 35 s on 16 vCPUs (Intel Xeon).", "r²SCAN single point with band energies (24 atoms, 320 k-points, bands at 239 k-points, spin-polarised): 2.5 min on 16 vCPUs (Intel Xeon).", "Together these used 8.5 vCPU-hours."]}}